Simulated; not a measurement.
{"formula": "AuP3", "space_group": "Pmmn", "property": "Bader charges", "method": {"name": "r²SCAN, with Bader's analysis of the density", "program": "our DFT code", "known_error": "In our tests on over 100 crystals, our DFT code's and VASP's mean charges of an element differed by 0.01 e in the median, and by about 0.3 e at most, in perchlorates, where our DFT code's match a calculation with all the electrons."}, "notes": ["A Bader charge is not an oxidation state: in a salt it's usually smaller, and in an alloy it also counts how the atoms share the space.", "Our own script averages the atoms' charges, and gives any maximum of the density on a bond between two like atoms of a non-metal or metalloid to those atoms.", "Electrons between the atoms, as in an electride, count as an atom's unless the density has a maximum there.", "The values leave out spin–orbit coupling."], "values": {"mean_charges_e": {"Au": -0.14, "P": 0.05}, "mean_basin_volumes_Å3": {"Au": 23.7, "P": 18.0}}, "structure": {"origin_choice": 2, "cell": {"a": 3.764, "b": 7.458, "c": 5.526}, "sites": [["Au", "2a", 0.25, 0.25, 0.102], ["P", "2b", 0.25, 0.75, 0.174], ["P", "4e", 0.25, 0.0016, 0.3773]], "relaxed_in": "r²SCAN", "starting_structure": "a calculated one from the Alexandria database"}, "ground_state": {"method": "r²SCAN", "program": "our DFT code", "energy_above_hull_meV_per_atom": 99, "magnetic_order": "none"}, "run_times": {"this_property": ["Our DFT code, r²SCAN single point with Bader charges (8 atoms, 600 k-points): 17 s on 4 vCPUs (AMD EPYC)."]}}